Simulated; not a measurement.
{"formula": "Ca2MnVO7", "space_group": "Cm", "property": "refractive index and optical absorption", "method": {"name": "r²SCAN+U by independent particles, moved to HSE06's gap, without excitons, local fields, phonons or spin–orbit coupling", "program": "dft", "known_error": "We have no test on magnets, and in our tests on 54 other crystals with direct gaps over 1.2 eV, it missed the refractive index measured below the gap by 3% on average."}, "notes": ["In a magnet one shift for all transitions is crude, and those within an ion's own shell, which colour many such crystals, are missing.", "The onsets share the error of HSE06's gap. In our tests on 44 magnetic insulators of 3d metals, HSE06 missed the measured gap, mostly an edge of absorption, by 0.7 eV on average, and was usually too wide.", "The remaining notes are on the crystal's structure and ground state.", "In our tests on oxides, the gap in r²SCAN with a U missed measured ones by 0.5 eV on average, and was about as often too wide as too narrow.", "r²SCAN+U can choose the wrong magnetic order, or give one to a crystal that really has none."], "structure": {"cell": {"a": 7.17, "b": 9.272, "c": 4.909, "beta": 101.78}, "sites": [["Ca", "4b", 0, 0.1949, 0], ["Mn", "2a", 0.2696, 0, 0.5907], ["V", "2a", 0.7195, 0, 0.4127], ["O", "2a", 0.1206, 0, 0.2827], ["O", "2a", 0.4958, 0, 0.5069], ["O", "2a", 0.8861, 0, 0.712], ["O", "4b", 0.2386, 0.3502, 0.2216], ["O", "4b", 0.2611, 0.1503, 0.7746]], "relaxed_in": "r²SCAN+U (U = 1.7 eV on Mn and 1 eV on V)", "starting_structure": "a calculated one from the Open Quantum Materials Database"}, "values": {"refractive_index_at_long_wavelengths": 1.96, "electronic_permittivity": 3.82, "refractive_index_at_589_nm": 2.02, "refractive_index_at_589_nm_by_polarisation": {"at 19° from a": 1.95, "along b": 2.04, "at 31° from c": 2.07}, "birefringence_at_long_wavelengths": 0.106, "birefringence_at_589_nm": 0.114, "abbe_number": 19, "onset_of_direct_absorption_at_1_per_μm_eV": 3.39, "onset_above_band_gap_eV": 0.05, "onset_of_direct_absorption_at_10_per_μm_eV": 3.88, "direct_absorption_at_589_nm_per_μm": 0, "efficiency_of_an_ideal_solar_cell_0.5_μm_thick_by_direct_absorption_percent": 1.6}, "ground_state": {"method": "r²SCAN+U", "program": "dft", "energy_above_hull_meV_per_atom": 98, "magnetic_order": "antiferromagnetic"}, "notes_on_the_results": {"notes": ["Every transition is moved up by 1.34 eV, which makes the least direct gap 3.38 eV, as in HSE06. The band gap in HSE06 is 3.34 eV, and without phonons nothing is absorbed between the two.", "The transition across r²SCAN+U's least direct gap is weak: its Kane energy 2|p|²/m is 0.04 eV, as a mean over polarisations. The first transition at that point whose mean Kane energy is 1 eV or more lies 1.70 eV higher.", "Some polarisation reaches 1 per μm at 3.38 eV, and at 3.58 eV all of them do, a spread of 0.20 eV. The first polarisation lies nearly perpendicular to the ab plane and the last along b, 90° apart.", "Up to 10 eV, the mean ε₂, smoothed by 0.1 eV, has 7 peaks, of which the lowest in energy and the most prominent are 0.95 at 4.0 eV, 4.9 at 5.2 eV, 4.9 at 6.0 eV and 5.2 at 8.9 eV."]}, "run_times": {"this_property": ["HSE06 single point with band energies (22 atoms, 3×3×3 k-mesh, bands at 6 k-points, spin-polarised): 60 s on 16 vCPUs (AMD EPYC).", "r²SCAN+U single point with independent-particle optics (22 atoms, 128 k-points, 198 bands, k·p interpolation between the k-points, spin-polarised): 2.3 min on 16 vCPUs (AMD EPYC).", "r²SCAN+U single point with independent-particle optics (22 atoms, 128 k-points, 1 k-point for the optics, 72 empty bands, spin-polarised): 54 s on 16 vCPUs (AMD EPYC).", "Together these used 67 vCPU-minutes."]}}